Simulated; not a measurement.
{"property": "core-level binding energies and their shifts (XPS)", "surface": "bare Si(100), with buckled dimers (p(2×2))", "species": "SiMe2Cl2 (dichlorodimethylsilane), after a reaction on the surface. It is split into C2H6ClSi (bonded to the surface's Si) and Cl (bonded to the surface's Si). Within the adsorbate 1 Si–Cl bond opened.", "structure_from": "r²SCAN+rVV10 in our DFT code relaxed it, after a search with a learned potential. That search was for the whole adsorbate and met this product on the way, so other products may lie lower, and the barrier to it wasn't calculated. In that functional it lies at -2.42 eV from the clean slab and the free adsorbate.", "series": ["Core levels of the products of the adsorption of the methylchlorosilanes on bare Si(100), with buckled dimers (p(2×2)), changing the number of Cl", "Core levels of the products of the adsorption of SiMe2Cl2 on Si(100), changing how the surface is ended"], "slab": "The slab was cut from the bulk crystal, with 7 atomic layers and an H-capped back. The lowest 2 layers and their H are held. Here its cell has 57 Si, 22 H, 2 C and 2 Cl in all, on 1.18 nm², which makes 0.85 of the added species per nm². The p(2×2) buckling stands in for the real face's closely related c(4×2).", "definition": "A binding energy is the energy that takes one electron out of that atom's core shell, with the other electrons relaxed and the nuclei held, as in the main line of an X-ray photoelectron spectrum (XPS). It counts from the clean face's vacuum level, with the substrate's own lines held where they are on the clean face, as spectra are aligned in practice. A measured spectrum counts from the sample's Fermi level, and so lies several eV lower, so it's the distances between the lines here, the substrate's included, that compare with one. A shift is this line less the other, so that a positive one is a higher binding energy. Its initial-state part is the change in the depth of the shell's Kohn–Sham level without a hole, and its final-state part is the rest, which is negative where the hole is better screened. Satellites, multiplets and vibrations are left out.", "method": "Plane-wave PAW DFT in VASP 6.6.1, in r²SCAN, HSE06 and PBEsol, all on that one structure, with a cutoff of 450 eV, real-space projectors, Gaussian smearing of 0.05 eV, a shifted 2×2 mesh, and the Coulomb kernel cut off across the vacuum. The PAW files are Si_GW, H, C and Cl_GW. Each energy is the difference of two self-consistent total energies, with and without the hole (ΔSCF). The hole is spherical and has no spin, and the rest of the core is frozen. The runs have no spin. The electron leaves the slab. Our own classical correction turns the thin slab, with a hole in every cell, into a thick solid with one hole. It treats the hole as a charge in a layered dielectric (after Komsa and Pasquarello, Phys. Rev. Lett. 110, 095505, 2013), whose permittivity is the slab's own answer to a field in r²SCAN. With a hole the bands' fillings are held, with few or no empty bands, so VASP's warnings of too few bands and of their order are expected. The energy is minimised until a step gains under 3 meV, or for at most 16 steps (twice, if those still gain over 30), in PBEsol from the ground state's orbitals, and then in each other functional from the last one's. That aims at the state which grows out of the ground state, though where the hole pulls an empty level down, electrons can drift into it. HSE06 took one point of that mesh, plus r²SCAN's change from there to the whole mesh. Charges are Bader's, from critic2, and count the hole's own. They're only a rough guide to a shift, since a hole makes its atom's basin swell, and the border between two atoms of one element moves easily. So a species' gain of Bader electrons overstates what the hole draws from the slab, most of all where its atom is bonded to the surface. A bond here is a distance within about 0.4 Å of the sum of two covalent radii. For H that is 0.3 Å, so a line's fragment may be named without an H that bridges to the surface.", "scale": "The calculation gives only differences, so each functional is made to match one measured line of each element, which no shift depends on: Si 2p3/2 at 107.1 eV in SiH4 gas (our estimate from the 107.3 eV that Ozaki et al., 2016 give for Si 2p, which we take for the doublet's centre); Cl 2p3/2 at 207.39 eV in HCl gas (as given by Beach, 1985); C 1s at 290.84 eV in CH4 gas (as given by Wang and Chong, 2025).", "known_errors": "Our lab check was on bare and ended faces of Si, Ge, diamond and SiC, small organic molecules on Si and Ge, and bare III–V faces. r²SCAN missed 31 measured shifts between two lines of one element in one sample by 0.12 eV on average, or 25% of their mean size (HSE06 by 0.12 eV and PBEsol by 0.14 eV), and by 0.6 at most, and had the right sign in 24 of the 25 of 0.2 eV or more. It missed 6 distances between lines of unlike elements by 0.17 eV on average, or 0.06% (HSE06 by 0.16 eV and PBEsol by 0.24 eV), and by 0.3 at most. In a change of those from one species or surface to another it missed by 0.23 eV, or 25% of the changes' mean size. That met our own marks. It had no case like this one, with such a species on this sort of substrate, so these values' errors may be larger. On the molecules by which we chose the PAW files, r²SCAN's shifts differed on average from those of all-electron PySCF, whose whole core relaxes, by 0.18 eV for Si (7%; 6 molecules; 0.11 eV in the final-state part alone), 0.09 eV for Cl (3%; 7 molecules; 0.03 eV in the final-state part alone) and 0.05 eV for C (1%; 10 molecules; 0.03 eV in the final-state part alone). In tests on a few insulators and semiconductors, a line moved by 0.03 eV on average and 0.16 at most with the holes twice as far apart, at the same coverage (21 holes, in PBEsol); by 0.03 eV on average and 0.10 at most with a thicker slab (9 holes, in PBEsol); by 0.01 eV on average and 0.08 at most with a finer k-mesh (15 holes, in PBEsol); by 0.03 eV on average and 0.13 at most with a cutoff of 600 eV and exact projectors (9 holes, in r²SCAN). No shift of a surface species from a free molecule was checked against measurements, and such a one also has the error of the face's vacuum level. The lines are for this coverage, and include the field of the species in the other cells. In three PBEsol tests outside metals, a quarter of the coverage moved a line by 0.14 to 0.37 eV, or 14 to 27% of the species' change to the vacuum level. A line also depends on its structure: bonds 0.02 Å shorter moved one molecule's Hf 4f by 0.22 eV.", "substrate": {"about": "Its own lines are of a hole on one atom near the clean slab's middle, which is only 4 Å under its outermost atoms, moved by their initial-state shifts to the mean of that element's atoms there.", "binding_energy_eV": {"Si 2p3/2": {"r²SCAN": 104.24, "HSE06": 104.29, "PBEsol": 104.34}}, "standard_deviation_of_those_atoms'_levels_in_r²SCAN_eV": {"Si": 0.17}, "electronic_permittivity_in_the_slab's_middle_in_r²SCAN": 12.5, "change_of_the_vacuum_level_from_the_clean_face's_in_r²SCAN_eV": -0.32}, "lines": [{"line": "Si 2p3/2", "atom": "Si1", "which_is": "Si in C2H6ClSi, bonded to 2 C and Cl, and to Si of the surface", "atoms_like_it_with_itself": 1, "bond_lengths_ang": {"C": [1.86, 1.86], "Cl": [2.1], "surface Si": [2.34]}, "height_over_the_clean_face's_outermost_heavy_atom_ang": 1.9, "binding_energy_eV": {"r²SCAN": 105.79, "HSE06": 105.82, "PBEsol": 105.72}, "shifts": [{"from": "the substrate's own line", "eV": {"r²SCAN": 1.54, "HSE06": 1.53, "PBEsol": 1.38}, "initial-state_part_in_r²SCAN_eV": 0.49, "final-state_part_in_r²SCAN_eV": 1.05}, {"from": "free SiMe2Cl2's Si bonded to 2 C and 2 Cl", "eV": {"r²SCAN": -2.27, "HSE06": -2.29, "PBEsol": -2.26}, "initial-state_part_in_r²SCAN_eV": -0.23, "final-state_part_in_r²SCAN_eV": -2.04}], "in_r²SCAN": {"bader_charge_without_and_with_the_hole_e": [2.14, 1.07], "species'_gain_of_bader_electrons_with_the_hole": 0.84, "correction_for_the_hole's_images_already_included_eV": 2.78}}, {"line": "Cl 2p3/2", "atom": "Cl2", "which_is": "Cl, bonded to Si of the surface", "atoms_like_it_with_itself": 1, "bond_lengths_ang": {"surface Si": [2.09]}, "height_over_the_clean_face's_outermost_heavy_atom_ang": 1.6, "binding_energy_eV": {"r²SCAN": 204.11, "HSE06": 204.05, "PBEsol": 204.05}, "shifts": [{"from": "free SiMe2Cl2's Cl bonded to Si", "eV": {"r²SCAN": -1.71, "HSE06": -1.75, "PBEsol": -1.76}, "initial-state_part_in_r²SCAN_eV": 0.44, "final-state_part_in_r²SCAN_eV": -2.15}], "in_r²SCAN": {"bader_charge_without_and_with_the_hole_e": [-0.77, -0.04], "species'_gain_of_bader_electrons_with_the_hole": 0.16, "correction_for_the_hole's_images_already_included_eV": 2.64}}, {"line": "C 1s", "atom": "C3", "which_is": "C in C2H6ClSi, bonded to 3 H and Si", "atoms_like_it_with_itself": 2, "bond_lengths_ang": {"H": [1.09, 1.09, 1.09], "Si": [1.86]}, "height_over_the_clean_face's_outermost_heavy_atom_ang": 2.8, "binding_energy_eV": {"r²SCAN": 289.27, "HSE06": 289.27, "PBEsol": 289.24}, "shifts": [{"from": "free SiMe2Cl2's C bonded to 3 H and Si", "eV": {"r²SCAN": -1.26, "HSE06": -1.28, "PBEsol": -1.33}, "initial-state_part_in_r²SCAN_eV": 0.3, "final-state_part_in_r²SCAN_eV": -1.56}], "in_r²SCAN": {"bader_charge_without_and_with_the_hole_e": [-0.69, -1.39], "species'_gain_of_bader_electrons_with_the_hole": 0.54, "correction_for_the_hole's_images_already_included_eV": 3.0}}, {"line": "Cl 2p3/2", "atom": "Cl4", "which_is": "Cl in C2H6ClSi, bonded to Si", "atoms_like_it_with_itself": 1, "bond_lengths_ang": {"Si": [2.1]}, "height_over_the_clean_face's_outermost_heavy_atom_ang": 1.6, "binding_energy_eV": {"r²SCAN": 204.42, "HSE06": 204.38, "PBEsol": 204.33}, "shifts": [{"from": "free SiMe2Cl2's Cl bonded to Si", "eV": {"r²SCAN": -1.39, "HSE06": -1.43, "PBEsol": -1.48}, "initial-state_part_in_r²SCAN_eV": 0.44, "final-state_part_in_r²SCAN_eV": -1.83}], "in_r²SCAN": {"bader_charge_without_and_with_the_hole_e": [-0.78, -0.02], "species'_gain_of_bader_electrons_with_the_hole": 0.44, "correction_for_the_hole's_images_already_included_eV": 2.78}}, {"line": "Si 2p3/2", "atom": "Si5", "which_is": "surface Si bonded to 3 Si, and to Si of the species", "atoms_like_it_with_itself": 1, "bond_lengths_ang": {"Si": [2.36, 2.36, 2.41], "species Si": [2.34]}, "height_over_the_clean_face's_outermost_heavy_atom_ang": -0.3, "binding_energy_eV": {"r²SCAN": 104.3, "HSE06": 104.39, "PBEsol": 104.4}, "shifts": [{"from": "the substrate's own line", "eV": {"r²SCAN": 0.06, "HSE06": 0.09, "PBEsol": 0.06}, "initial-state_part_in_r²SCAN_eV": -0.05, "final-state_part_in_r²SCAN_eV": 0.11}], "in_r²SCAN": {"bader_charge_without_and_with_the_hole_e": [0.1, -1.47], "correction_for_the_hole's_images_already_included_eV": 2.46}}, {"line": "Si 2p3/2", "atom": "Si6", "which_is": "surface Si bonded to 3 Si, and to Cl of the species", "atoms_like_it_with_itself": 1, "bond_lengths_ang": {"Si": [2.36, 2.36, 2.41], "species Cl": [2.09]}, "height_over_the_clean_face's_outermost_heavy_atom_ang": -0.3, "binding_energy_eV": {"r²SCAN": 105.11, "HSE06": 105.17, "PBEsol": 105.12}, "shifts": [{"from": "the substrate's own line", "eV": {"r²SCAN": 0.86, "HSE06": 0.88, "PBEsol": 0.78}, "initial-state_part_in_r²SCAN_eV": 0.65, "final-state_part_in_r²SCAN_eV": 0.21}], "in_r²SCAN": {"bader_charge_without_and_with_the_hole_e": [0.51, -0.53], "correction_for_the_hole's_images_already_included_eV": 2.43}}], "agreement_of_the_functionals": {"shifts_whose_sign_they_agree_on": 6, "shifts_whose_sign_they_disagree_on": 0, "other_shifts_within_0.1_eV_of_zero_in_one_or_more": 1, "their_mean_span": "0.08 eV, or 6% of the shifts' mean size"}, "clean_face's_top_atoms'_binding_energies_in_r²SCAN_eV": ["Si bonded to 3 Si, 0.0 Å deep: 103.74", "Si bonded to 4 Si, 1.5 Å deep: 104.27", "Si bonded to 3 Si, 0.7 Å deep: 104.46"], "structure": {"about": "In Å, with z along the outward normal. The atoms with lines are numbered, and the rest of the species and the slab's nearest atoms follow.", "cell_ang": [[10.872, 0.0, 0.0], [0.0, 10.872, 0.0], [0.0, 0.0, 24.0]], "atoms": ["Si1 0.00 0.00 0.00", "Cl2 2.84 -2.85 -0.25", "C3 -0.83 -1.40 0.90", "Cl4 -1.43 1.51 -0.27", "Si5 0.64 -0.63 -2.16", "Si6 2.34 -2.34 -2.22", "C 1.42 0.74 0.94", "H 1.09 1.07 1.93", "H 2.21 0.00 1.06", "H 1.83 1.61 0.42", "H -0.14 -2.24 1.00", "H -1.71 -1.74 0.37", "H -1.14 -1.08 1.90", "Si -1.16 -1.50 -3.40", "Si 1.51 1.17 -3.40", "Si 1.33 -4.14 -3.36", "Si 4.14 -1.32 -3.36", "Si -3.31 3.31 -2.60", "Si -1.91 -3.57 -2.62", "Si 0.13 -2.83 -4.89", "Si 2.83 -0.12 -4.89", "Si 3.57 1.91 -2.62"]}, "run_times": ["the ground state of a slab in VASP, in PBEsol and then r²SCAN, with its answer to a field (83 atoms): 507 s on 16 vCPUs (AMD EPYC).", "the ground state of a slab in VASP, in PBEsol and then r²SCAN and then HSE06 (83 atoms): 434 s on 16 vCPUs (Intel Xeon).", "a core hole of a slab in VASP, in PBEsol and then r²SCAN, 6 runs (83 atoms): 191 to 295 s each on 16 vCPUs (AMD EPYC, Intel Xeon).", "a core hole of a slab in VASP, in PBEsol and then r²SCAN and then HSE06, 6 runs (83 atoms): 225 to 332 s each on 16 vCPUs (AMD EPYC, Intel Xeon)."]}